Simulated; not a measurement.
{"formula": "CsKSnO3", "space_group": "Cmcm", "property": "effective masses", "method": {"name": "r²SCAN without spin–orbit coupling or phonons, as the bare bands' conductivity masses, averaged over each edge's carriers at 300 K", "program": "The DFT code and BoltzTraP2 26.3.1", "known_error": "In our tests against HSE06 with spin–orbit coupling, r²SCAN's mean masses were 8% off for the electrons of 12 semiconductors and 13% off for the holes of nine, which were mostly too light."}, "notes": ["A carrier's mass is the harmonic mean over directions.", "The distance to the next band is the least at one k-point, among the states within 0.1 eV of the edge.", "Values are capped at 50 mₑ. A heavier mass is only rough, and the interpolation's noise can make it far too light.", "Coordinates of k are in the reciprocal axes of the conventional cell.", "The remaining notes are on the crystal's structure and ground state.", "The gap in r²SCAN is typically 20 to 30% too narrow, by our tests."], "structure": {"cell": {"a": 6.476, "b": 12.47, "c": 5.894}, "sites": [["Cs", "4c", 0, 0.2408, 0.25], ["K", "4c", 0, 0.9137, 0.25], ["Sn", "4c", 0, 0.5498, 0.25], ["O", "4c", 0, 0.7056, 0.25], ["O", "8e", 0.2961, 0, 0]], "relaxed_in": "r²SCAN", "starting_structure": "a calculated one, made by putting other elements into a structure from the Materials Project or the Crystallography Open Database and relaxing it with the learned potential PET-OMat"}, "values": {"electron_mass_mₑ": 0.44, "electron_masses_by_direction_mₑ": {"along c": 0.36, "along b": 0.45, "along a": 0.54}, "electron_density_of_states_mass_mₑ": 0.43, "effective_density_of_conduction_states_at_300_K_per_cm3": 7.2e+18, "conduction_bottom_at": "Γ", "distance_to_the_next_conduction_band_eV": 2.49, "hole_mass_mₑ": 2.4, "hole_masses_by_direction_mₑ": {"along c": 0.83, "along b": 26, "along a": "over 50"}, "hole_density_of_states_mass_mₑ": 7.3, "effective_density_of_valence_states_at_300_K_per_cm3": 4.9e+20, "valence_top_at": "zone-boundary point k = (0, 1, 0)", "distance_to_the_next_valence_band_eV": 0.01}, "ground_state": {"method": "r²SCAN", "program": "dft", "energy_above_hull_meV_per_atom": 7, "magnetic_order": "none"}, "notes_on_the_results": {"notes": ["Holes, whose edge lies at the zone-boundary point k = (0, 1, 0): 0.83 mₑ along c, 25.8 along b and 51 along a, with a harmonic mean of 2.38. Their density-of-states mass, with all bands and valleys, is 7.29 mₑ. At the edge's own wavevector, the next band lies 0.22 eV lower. Among the states within 0.1 eV of the edge, that vertical distance falls to about 0.01 eV.", "The remaining notes are on the crystal's structure and ground state.", "The crystal lies 7 meV per atom above another structure of this formula, one from Alexandria in space group C2/c."]}, "run_times": {"this_property": ["r²SCAN single point with band energies, 2 runs (12 atoms, 48 k-points, bands at 51 k-points): 18 to 20 s each on 4 vCPUs (Intel Xeon).", "r²SCAN single point with band energies, 4 runs (12 atoms, 48 k-points): from 9 s (bands at 238 k-points) to 19 s (bands at 253 k-points) on 16 vCPUs (Intel Xeon), summing to 62 s.", "BoltzTraP2, band interpolation and Boltzmann transport (12 atoms, 6 bands, 557 irreducible k-points): 18 s on 4 vCPUs (AMD EPYC).", "Together these used 20 vCPU-minutes."]}}